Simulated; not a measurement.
{"formula": "CsKZnSn", "space_group": "P2_1/m", "property": "orbital make-up of the electronic states", "method": {"name": "r²SCAN, with Löwdin's projections of the states", "program": "our DFT code", "known_error": "In our tests on 61 crystals, our DFT code and VASP agreed within 0.05 eV on a centre and 1 point on a share nine times in ten, but another choice of orbitals often changes a share by 10 to 60% of itself, and typically moves a centre by 0.1 eV, or by 0.3 for an early metal's d and 0.7 for a metal's p."}, "notes": ["Our DFT code projects the states on free atoms' orbitals, made orthogonal by Löwdin's method, and our own script averages over energy, so counts and shares are approximate.", "A shell's centre is the mean energy of the middle 80% of its filled states, over all its element's atoms, and its marks are the means around their 10% and 90% points. Its count includes its share of the bonds, so a formally empty shell has one too.", "In our tests against measurement (in arXiv:1505.05245 and arXiv:2007.11150), r²SCAN put the d states of Zn and Cd 1.6 to 3.2 eV too high.", "Energies are from the valence-band top, and states are counted down to −17 eV. A shell may have gaps between its marks, so its centre is a mean and needn't be a level. Weight in a distant band can pull a mark far out, and the centre too.", "The shares of the highest filled and the lowest empty state are means over any states that are degenerate with them. Those within 0.3 eV can differ, since a flatter band nearby can outweigh that state.", "The empty d shell of Cs isn't projected on, so the other atoms' shares take in part of that weight.", "These states are calculated without spin–orbit coupling, which would split Cs 5p and Sn 5p."], "caution": "Some of these results are doubtful; see the notes after them.", "values": {"filled_shells": {"Cs 5p": {"electrons_per_atom": 6.0, "centre_eV": -10.42, "lower_mark_eV": -10.7, "upper_mark_eV": -10.2}, "K 3p": {"electrons_per_atom": 6.0, "centre_eV": -15.51, "lower_mark_eV": -15.5, "upper_mark_eV": -15.5}, "Zn 3d": {"electrons_per_atom": 10.0, "centre_eV": -7.37, "lower_mark_eV": -7.7, "upper_mark_eV": -7.1}, "Sn 5s": {"electrons_per_atom": 1.7, "centre_eV": -6.68, "lower_mark_eV": -8.3, "upper_mark_eV": -3.2}, "Sn 5p": {"electrons_per_atom": 4.1, "centre_eV": -1.3, "lower_mark_eV": -3.5, "upper_mark_eV": -0.5}}, "shares_within_0.3_eV_of_the_valence_band_top_percent": {"Sn 5p": 84, "Zn 3d": 1, "the rest": 15}, "shares_within_0.3_eV_of_the_conduction_band_bottom_percent": {"Sn 5p": 16, "Sn 5s": 1, "the rest": 84}, "shares_of_the_highest_filled_state_percent": {"Sn 5p": 83, "Zn 3d": 1, "the rest": 16}, "shares_of_the_lowest_empty_state_percent": {"Sn 5p": 19, "Sn 5s": 1, "the rest": 80}}, "structure": {"cell": {"a": 6.553, "b": 6.469, "c": 7.899, "beta": 110.63}, "sites": [["Cs", "2e", 0.431, 0.25, 0.8286], ["K", "2e", 0.7795, 0.25, 0.5114], ["Zn", "2a", 0, 0, 0], ["Sn", "2e", 0.1754, 0.25, 0.2654]], "relaxed_in": "r²SCAN", "starting_structure": "a calculated one from the Open Quantum Materials Database"}, "ground_state": {"method": "r²SCAN", "program": "our DFT code", "energy_above_hull_meV_per_atom": 0, "magnetic_order": "none"}, "notes_on_the_results": {"notes": ["The highest energy at which Cs 5p holds most of the states is −10.15 eV, and the next band begins 1.60 eV above that. The highest energy at which K 3p holds most of the states is −15.45 eV, and the next band begins 4.70 eV above that.", "The rest of the states lies in shells that aren't named, such as most elements' outer s, or in no orbital, as between the atoms. At the conduction-band bottom it is so large that the named shells are a poor description. Most metals' empty p shells aren't projected on, so their neighbours' counts and shares take in part of that weight.", "The remaining notes are on the crystal's structure and ground state.", "In r²SCAN, a gap as narrow as this crystal's is often half the real one, or less."]}, "run_times": {"this_property": ["Our DFT code, r²SCAN single point with density of states (8 atoms, 100 k-points, 648-point k-mesh for the density of states): 31 s on 16 vCPUs (Intel Xeon)."]}}